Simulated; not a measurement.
{"property": "hyperfine couplings of a paramagnetic defect, as ESR and ENDOR would see them", "host": "crystalline InGaZnO₄, with Ga and Zn ordered in rows", "formula": "InGaZnO4", "defect": "N on a site of O next to Zn on a site of Ga", "symbol": "N_O–Zn_Ga", "charge": 1, "spin_S": "1/2", "lies_on": "site 1 of O's 4 kinds (2 Ga and 2 Zn at a mean 1.99 Å in the crystal)", "method": "Every coupling is calculated by DFT, and not measured, in the plane-wave PAW program VASP 6.6.1 (a patched build), with the tensors as in Szász, Hornos, Marsman and Gali (Phys. Rev. B 88, 075202). Each is under its method's name: the screened hybrid HSE06; DD-PBE0, an unscreened hybrid with a share of 1/ε∞ = 0.247 of exact exchange (with ε∞ from r²SCAN in our DFT code); the meta-GGA r²SCAN; or the GGA PBEsol. With less exact exchange a trapped carrier tends to spread further. The cell has 168 sites, on r²SCAN's lattice from our DFT code, with the Γ point alone, a cutoff of 405 eV and the PAW files Ga_d_GW, In_d, N, O and Zn_GW. The starting structure and the spin came from an earlier search over sites, shapes and spins, in r²SCAN and HSE06 in our DFT code. HSE06 relaxed it at that spin, aiming at forces under 0.05 eV/Å. Each method was then made self-consistent at that one structure and spin, from HSE06's orbitals. The contact term includes VASP's perturbative term for the core's polarisation at N and O, which VASP finds with a GGA's potential in every method. It leaves out the frozen core's polarisation at Ga, In and Zn. The calculation is scalar-relativistic, with no spin–orbit coupling, and so has no g shift and no orbital term. It has no vibrations either. Nuclear spins, moments and abundances are from EasySpin's table, after Stone (IAEA INDC(NDS)-0658 and 0650). For Zn the quadrupole moment is from Stone's later table (INDC(NDS)-0833).", "lab_check": "For nuclei other than transition-metal guests' own, the method passed its check against 73 measured couplings of 45 centres: HSE06's median error in a coupling's size was 7%, with 65 within 30%. DD-PBE0's was 7%, r²SCAN's 10% and PBEsol's 19%. HSE06's median error in 16 measured quadrupole couplings' sizes was 8%, and 58 of 71 centres had the point group of their source's model. Signs weren't checked, and many of the measured values were read from abstracts or from others' tables. Another 8 measured centres have no finished calculation.", "known_error": "In tests in HSE06 on a few centres, the largest coupling of the atom with the most spin changed by up to 7% in a cell twice as large (5 centres, in SiC, AlN, Si₃N₄ and HfO₂), by up to 3% with a higher cutoff and finer grids (9 centres), and by under 1% when relaxed further (10). In the first two of those tests, weaker couplings changed by up to 11% and 6%. All of those were at the Γ point. For five more centres in smaller cells of InGaZnO₄, In₂O₃ and ZnO, three of them at a mean-value point, the higher cutoff and finer grids changed none by over 4%. In narrower gaps the spin reaches further, and the errors are larger: for Se⁺ in Si, in PBEsol, 512 sites on a mesh changed the nearest Si's coupling by about 20%, and a weaker one by over a factor of two. Each PAW file was tested on a few small radicals or free ions, against all-electron X2C in PySCF in the same functional, with the coupling's operator by our own code. Each isotope below has VASP's error in a for the worst test with s-like spin, and for the worst with pure p or d spin, whose a comes from polarisation alone, where there was such a test. Those errors are percentages of the all-electron HSE06 value, and a positive one lies on the side away from zero. With p or d spin, much of r²SCAN's and PBEsol's difference from HSE06 in a is this error in the core's treatment, so b and the atoms' spins compare the functionals more fairly. The field gradients weren't tested in that way. Quadrupole couplings of B, Zn, Ga, Ge and In may be somewhat off. Searching 61 defects again, with three times the random moves, found a lower state at 7 of their 183 stable charges (4%).", "definitions": "Couplings are for H = S·A·I, with the state's whole spin S, and include the sign of the isotope's magnetic moment. The isotropic part a is the contact term. The axial part b is half of the dipolar principal value of largest size, so an axial tensor has a + 2b along its axis and a − b across it. At g = 2, 28.0 MHz splits a line by 1 mT. Vzz is the electric field gradient's principal value of largest size, and η is |Vxx − Vyy|/|Vzz|. In the methods other than HSE06, b and Vzz are from the principal values whose axes lie nearest to HSE06's. An atom's spin is the net spin, in electrons, of all the space that is nearer to it than to any other atom, so a vacancy's is shared among its neighbours. The parts by angular momentum are those within its PAW sphere, which misses much of a diffuse orbital and can take in some of a neighbour's. Places are in Å from the defect's middle. They and the axes are in the Cartesian frame of the primitive cell below. A small v is a vacancy.", "notes": ["In the search this charge was never the lowest, at any Fermi level in the gap, so it would be seen only out of equilibrium, as after light or irradiation."], "structure_in_HSE06": {"in_words": "One N lies 0.81 Å from a 4-fold site of O, with 1 O at 1.35 Å, 1 Ga at 1.88 Å and 2 Zn at 2.18 to 2.20 Å. One Zn lies on a 5-fold site of Ga, with 4 O at 1.91 to 2.01 Å. Those two atoms are 3.16 Å apart. Of the host's other atoms, these have drawn apart: O–In from 2.21 to 3.01 Å.", "atoms_as_element_x_y_z_spin": ["N 0.20 0.12 -1.56 0.54", "Zn -0.20 -0.12 1.56 0.00", "O 0.75 0.43 -2.75 0.34", "Ga 1.64 0.94 -0.67 0.00", "O -0.19 -0.11 3.47 0.00", "O -0.14 -1.97 0.91 0.01", "O -1.77 0.86 0.90 0.01", "O 1.51 0.86 1.16 0.00", "Zn -1.85 0.81 -1.30 0.03", "Zn -0.23 -2.02 -1.29 0.03", "O -0.32 -2.10 -3.29 0.01", "O -1.98 0.79 -3.30 0.01", "In -0.40 -0.22 -4.45 0.00", "O 1.49 2.74 -1.01 0.00", "O 3.12 -0.09 -1.01 0.00"]}, "spin_on_all_atoms_by_element": {"HSE06": {"Ga": 0.0, "In": 0.0, "N": 0.54, "O": 0.4, "Zn": 0.06}, "DD-PBE0": {"Ga": 0.0, "In": 0.0, "N": 0.54, "O": 0.4, "Zn": 0.06}, "r²SCAN": {"Ga": 0.0, "In": 0.0, "N": 0.52, "O": 0.41, "Zn": 0.07}, "PBEsol": {"Ga": 0.0, "In": 0.0, "N": 0.47, "O": 0.44, "Zn": 0.08}}, "isotopes": {"¹⁴N": {"I": "1", "γ/2π_MHz/T": 3.078, "Q_barn": 0.02044, "natural_abundance_percent": 99.632, "tests_on_radicals": {"with s-like spin": {"all_electron_a_in_HSE06_MHz": 127, "VASP's_error_percent": {"HSE06": 2, "r²SCAN": 13, "PBEsol": 5}}, "with pure p spin": {"all_electron_a_in_HSE06_MHz": 26.2, "VASP's_error_percent": {"HSE06": 6, "r²SCAN": 67, "PBEsol": 22}}, "VASP's_error_in_b_in_HSE06_percent": 3}}, "⁶⁷Zn": {"I": "5/2", "γ/2π_MHz/T": 2.669, "Q_barn": 0.122, "natural_abundance_percent": 4.1, "tests_on_radicals": {"with s-like spin": {"all_electron_a_in_HSE06_MHz": 577, "VASP's_error_percent": {"HSE06": -2, "r²SCAN": -1, "PBEsol": 0}}, "VASP's_error_in_b_in_HSE06_percent": 3}}, "¹⁷O": {"I": "5/2", "γ/2π_MHz/T": -5.774, "Q_barn": -0.0256, "natural_abundance_percent": 0.038, "tests_on_radicals": {"with s-like spin": {"all_electron_a_in_HSE06_MHz": -275, "VASP's_error_percent": {"HSE06": 3, "r²SCAN": 15, "PBEsol": 6}}, "with pure p spin": {"all_electron_a_in_HSE06_MHz": -58.8, "VASP's_error_percent": {"HSE06": 5, "r²SCAN": 69, "PBEsol": 19}}, "VASP's_error_in_b_in_HSE06_percent": 2}}, "⁶⁹Ga": {"I": "3/2", "γ/2π_MHz/T": 10.248, "Q_barn": 0.171, "natural_abundance_percent": 60.108, "tests_on_radicals": {"with s-like spin": {"all_electron_a_in_HSE06_MHz": 1783, "VASP's_error_percent": {"HSE06": -1, "r²SCAN": -3, "PBEsol": 0}}, "with pure p spin": {"all_electron_a_in_HSE06_MHz": -310, "VASP's_error_percent": {"HSE06": 22, "r²SCAN": 31, "PBEsol": 5}}, "VASP's_error_in_b_in_HSE06_percent": -2}}, "¹¹⁵In": {"I": "9/2", "γ/2π_MHz/T": 9.386, "Q_barn": 0.77, "natural_abundance_percent": 95.71, "tests_on_radicals": {"with s-like spin": {"all_electron_a_in_HSE06_MHz": 3007, "VASP's_error_percent": {"HSE06": -3, "r²SCAN": 0, "PBEsol": 1}}, "with pure p spin": {"all_electron_a_in_HSE06_MHz": -489, "VASP's_error_percent": {"HSE06": -3, "r²SCAN": 2, "PBEsol": -2}}, "VASP's_error_in_b_in_HSE06_percent": 0}}}, "about_the_shells": "No symmetry was imposed on the runs. The approximate point group has those of the crystal's operations that keep the nearby atoms within 0.07 Å (0.2 Å in a flexible network, if its bonds match), and the main spins and their couplings within 15%, in HSE06 or on a mesh if one was run. Spins and tensors are averaged over it, since the supercell and its k-point often have less symmetry than the defect. Where they split like nuclei by more than that, the group found is too low. A shell is the nuclei of one element that lie about as far from the defect's middle and whose principal values match within about 5% of the largest, by symmetry or by chance. Its values are their mean, and its place, neighbours and axis are those of one of them. Only the defect's own atoms, those with the most spin and the most strongly coupled are given, and none that lies nearly as close to the defect's image in the next cell. The values are for one frozen structure, whose spin can be gathered on fewer atoms than ESR finds. A real centre that hops or tunnels between like distortions shows their average, and one on another of the host's sites may differ.", "approximate_point_group": "Cs", "shells": [{"nucleus": "¹⁴N", "count": 1, "role": "the defect's own and the one with the most spin in HSE06", "place_Å": "0.20 0.12 -1.56", "neighbours": "1 O at 1.35 Å, 1 Ga at 1.88 Å and 2 Zn at 2.18 to 2.20 Å", "spin_on_each_atom": {"HSE06": 0.538, "DD-PBE0": 0.538, "r²SCAN": 0.524, "PBEsol": 0.475}, "spin_in_its_sphere_in_HSE06": {"s": 0.014, "p": 0.363}, "isotropic_a_MHz": {"HSE06": 21.2, "DD-PBE0": 20.7, "r²SCAN": 37.9, "PBEsol": 14.3}, "core's_part_of_a_in_HSE06_MHz": -28.6, "axial_b_MHz": {"HSE06": 28.8, "DD-PBE0": 28.8, "r²SCAN": 28.6, "PBEsol": 24.8}, "principal_values_in_HSE06_MHz": [78.8, -8.53, -6.58], "axis_of_b_in_HSE06": "-0.50 0.87 0.00", "quadrupole_coupling_eQVzz/h_MHz": {"HSE06": -5.03, "DD-PBE0": -5.04, "r²SCAN": -4.97, "PBEsol": -4.44}, "η_in_HSE06": 0.78}, {"nucleus": "⁶⁷Zn", "count": 1, "role": "the defect's own", "place_Å": "-0.20 -0.12 1.56", "from_the_nearest_atom_with_the_most_spin_Å": 3.16, "neighbours": "4 O at 1.91 to 2.01 Å", "spin_on_each_atom": {"HSE06": 0.0, "DD-PBE0": 0.0, "r²SCAN": 0.0, "PBEsol": 0.0}, "isotropic_a_MHz": {"HSE06": -0.27, "DD-PBE0": -0.27, "r²SCAN": -0.33, "PBEsol": -0.64}, "axial_b_MHz": {"HSE06": 0.1, "DD-PBE0": 0.1, "r²SCAN": 0.09, "PBEsol": 0.1}, "principal_values_in_HSE06_MHz": [-0.37, -0.37, -0.08], "axis_of_b_in_HSE06": "-0.15 -0.09 0.99", "quadrupole_coupling_eQVzz/h_MHz": {"HSE06": 8.34, "DD-PBE0": 8.36, "r²SCAN": 8.14, "PBEsol": 8.03}, "η_in_HSE06": 0.47}, {"nucleus": "¹⁷O", "count": 1, "place_Å": "0.75 0.43 -2.75", "from_the_nearest_atom_with_the_most_spin_Å": 1.35, "neighbours": "1 N at 1.35 Å and 1 In at 2.14 Å", "spin_on_each_atom": {"HSE06": 0.336, "DD-PBE0": 0.336, "r²SCAN": 0.319, "PBEsol": 0.322}, "spin_in_its_sphere_in_HSE06": {"s": 0.006, "p": 0.276}, "isotropic_a_MHz": {"HSE06": -34.2, "DD-PBE0": -33.5, "r²SCAN": -48.1, "PBEsol": -15.0}, "core's_part_of_a_in_HSE06_MHz": 48.9, "axial_b_MHz": {"HSE06": -58.9, "DD-PBE0": -58.8, "r²SCAN": -55.3, "PBEsol": -53.4}, "principal_values_in_HSE06_MHz": [-152, 26.2, 23.1], "axis_of_b_in_HSE06": "-0.50 0.87 0.00", "quadrupole_coupling_eQVzz/h_MHz": {"HSE06": -11.1, "DD-PBE0": -11.1, "r²SCAN": -11.2, "PBEsol": -10.6}, "η_in_HSE06": 0.69}, {"nucleus": "⁶⁹Ga", "count": 1, "place_Å": "1.64 0.94 -0.67", "from_the_nearest_atom_with_the_most_spin_Å": 1.88, "neighbours": "3 O at 1.84 Å and 1 N at 1.88 Å", "spin_on_each_atom": {"HSE06": 0.001, "DD-PBE0": 0.001, "r²SCAN": 0.0, "PBEsol": 0.003}, "spin_in_its_sphere_in_HSE06": {"s": -0.004, "p": -0.005, "d": 0.005}, "isotropic_a_MHz": {"HSE06": -74.9, "DD-PBE0": -74.6, "r²SCAN": -81.3, "PBEsol": -64.8}, "axial_b_MHz": {"HSE06": 2.17, "DD-PBE0": 2.17, "r²SCAN": 2.32, "PBEsol": 2.17}, "principal_values_in_HSE06_MHz": [-77.8, -76.4, -70.6], "axis_of_b_in_HSE06": "-0.50 0.87 0.00", "quadrupole_coupling_eQVzz/h_MHz": {"HSE06": 16.1, "DD-PBE0": 16.1, "r²SCAN": 15.4, "PBEsol": 15.4}, "η_in_HSE06": 0.13}, {"nucleus": "¹¹⁵In", "count": 1, "place_Å": "-0.40 -0.22 -4.45", "from_the_nearest_atom_with_the_most_spin_Å": 2.97, "neighbours": "6 O at 2.11 to 2.21 Å", "spin_on_each_atom": {"HSE06": -0.001, "DD-PBE0": -0.001, "r²SCAN": -0.001, "PBEsol": 0.0}, "spin_in_its_sphere_in_HSE06": {"s": -0.002, "p": -0.002}, "isotropic_a_MHz": {"HSE06": -37.8, "DD-PBE0": -37.2, "r²SCAN": -44.0, "PBEsol": -38.5}, "axial_b_MHz": {"HSE06": -0.85, "DD-PBE0": -0.84, "r²SCAN": -0.93, "PBEsol": -0.62}, "principal_values_in_HSE06_MHz": [-39.5, -37.5, -36.5], "axis_of_b_in_HSE06": "0.61 0.35 0.71", "quadrupole_coupling_eQVzz/h_MHz": {"HSE06": 137, "DD-PBE0": 137, "r²SCAN": 132, "PBEsol": 133}, "η_in_HSE06": 0.26}, {"nucleus": "⁶⁷Zn", "count": 2, "place_Å": "-0.23 -2.02 -1.29", "from_the_nearest_atom_with_the_most_spin_Å": 2.2, "neighbours": "4 O at 1.98 to 2.20 Å and 1 N at 2.20 Å", "spin_on_each_atom": {"HSE06": 0.03, "DD-PBE0": 0.03, "r²SCAN": 0.033, "PBEsol": 0.038}, "spin_in_its_sphere_in_HSE06": {"s": 0.003, "p": 0.01, "d": 0.013}, "isotropic_a_MHz": {"HSE06": 11.9, "DD-PBE0": 12.0, "r²SCAN": 8.29, "PBEsol": 14.5}, "axial_b_MHz": {"HSE06": 3.71, "DD-PBE0": 3.73, "r²SCAN": 4.18, "PBEsol": 4.41}, "principal_values_in_HSE06_MHz": [19.3, 8.77, 7.56], "axis_of_b_in_HSE06": "0.32 0.95 -0.04", "quadrupole_coupling_eQVzz/h_MHz": {"HSE06": 16.6, "DD-PBE0": 16.7, "r²SCAN": 16.7, "PBEsol": 16.3}, "η_in_HSE06": 0.43}, {"nucleus": "¹¹⁵In", "count": 2, "place_Å": "3.18 -0.19 -4.36", "from_the_nearest_atom_with_the_most_spin_Å": 4.1, "neighbours": "5 O at 2.10 to 2.17 Å", "spin_on_each_atom": {"HSE06": 0.001, "DD-PBE0": 0.001, "r²SCAN": 0.001, "PBEsol": 0.001}, "isotropic_a_MHz": {"HSE06": -6.62, "DD-PBE0": -6.53, "r²SCAN": -6.45, "PBEsol": -4.48}, "axial_b_MHz": {"HSE06": 0.65, "DD-PBE0": 0.65, "r²SCAN": 0.68, "PBEsol": 0.85}, "principal_values_in_HSE06_MHz": [-7.31, -7.22, -5.32], "axis_of_b_in_HSE06": "-0.62 0.27 0.74", "quadrupole_coupling_eQVzz/h_MHz": {"HSE06": 270, "DD-PBE0": 270, "r²SCAN": 255, "PBEsol": 256}, "η_in_HSE06": 0.5}, {"nucleus": "¹⁷O", "count": 2, "place_Å": "-0.14 -1.97 0.91", "from_the_nearest_atom_with_the_most_spin_Å": 3.25, "neighbours": "1 Ga at 1.88 Å and 3 Zn at 1.96 to 2.20 Å", "spin_on_each_atom": {"HSE06": 0.008, "DD-PBE0": 0.008, "r²SCAN": 0.011, "PBEsol": 0.014}, "spin_in_its_sphere_in_HSE06": {"p": 0.007}, "isotropic_a_MHz": {"HSE06": -3.61, "DD-PBE0": -3.61, "r²SCAN": -4.45, "PBEsol": -4.21}, "core's_part_of_a_in_HSE06_MHz": 1.18, "axial_b_MHz": {"HSE06": -1.62, "DD-PBE0": -1.62, "r²SCAN": -2.05, "PBEsol": -2.38}, "principal_values_in_HSE06_MHz": [-6.85, -2.01, -1.97], "axis_of_b_in_HSE06": "-0.14 -0.41 0.90", "quadrupole_coupling_eQVzz/h_MHz": {"HSE06": 2.84, "DD-PBE0": 2.85, "r²SCAN": 2.74, "PBEsol": 2.65}, "η_in_HSE06": 0.83}], "agreement_between_methods": {"about": "Each is against HSE06. The overlap is 1 − Σ|s − s′|/Σ(|s| + |s′|) over all atoms, and is 1 where their spins are the same. The counts and the mean are over the shells above that have a principal value of 5 MHz or more in HSE06, and the mean is of the changes' sizes, in the principal value whose axis lies nearest to that of HSE06's largest. DD-PBE0 has nearly HSE06's share of exact exchange in this host, so their agreement is little test.", "DD-PBE0": {"overlap_of_the_atoms'_spins": 1.0, "shells_with_the_same_sign_of_a": "7 of 7", "same_strongest_shell": true, "mean_change_in_the_largest_principal_value_percent": 1}, "r²SCAN": {"overlap_of_the_atoms'_spins": 0.97, "shells_with_the_same_sign_of_a": "7 of 7", "same_strongest_shell": true, "mean_change_in_the_largest_principal_value_percent": 13}, "PBEsol": {"overlap_of_the_atoms'_spins": 0.92, "shells_with_the_same_sign_of_a": "7 of 7", "same_strongest_shell": true, "mean_change_in_the_largest_principal_value_percent": 19}}, "host_crystal": {"space_group": "P2/m", "primitive_cell_Å": ["6.6346 0.0248 0.0275", "-1.6479 2.8543 0.0000", "1.6985 0.9806 8.6074"], "supercell_matrix": [[-2, -3, 1], [0, 3, -1], [-1, -3, -1]], "nearest_image_Å": 13.2}, "run_times": ["a rough start in PBEsol or PBEsol+U, an HSE06 relaxation, and the couplings in HSE06 and then in the three other methods, in VASP (168 atoms): 15,746 s on 32 vCPUs (AMD EPYC)."]}